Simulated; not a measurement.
{"formula": "Pd6Cu5In", "space_group": "Cmmm", "property": "relaxed structure and formation energy", "method": {"name": "r²SCAN", "program": "dft", "known_error": "On alloys and other crystals with few anions or none in our tests, it missed measured formation enthalpies by 0.05 eV per atom and volumes by 1.5% on average. Its competing phases and elements may have used any of our builds. Put on one zero, their energies agreed within 0.13 meV per atom in nine of ten, but about one magnetic run in fifty ended in another state."}, "notes": ["A learned potential took the relaxation's first steps, and DFT finished it. No distortion of lower symmetry was looked for, except any that an order of spins or orbitals brings, so the crystal may be unstable against one.", "The hull is built from a list of measured and predicted phases of these elements, in the same method. Most of those were relaxed by a learned potential and then loosely by DFT, which in a few left the potential's cell as it was.", "In our tests the cohesive energies of 22 transition metals missed by 0.4 eV per atom on average, and a compound carries its elements' errors in proportion.", "The states at the Fermi level are averaged over about 0.1 eV.", "A label such as Pd1 counts that element's sites, in the structure's order.", "The formation energy is relative to fcc Pd (ferromagnetic in r²SCAN, unlike the real metal; the moments lower that metal by about 10 meV per Pd atom), fcc Cu and tetragonal In.", "Our list of phases has no other structure of this formula, so none was compared."], "structure": {"cell": {"a": 4.275, "b": 12.815, "c": 6.074}, "sites": [["Pd", "4k", 0, 0, 0.2394], ["Pd", "8n", 0, 0.3296, 0.2437], ["Cu", "2b", 0.5, 0, 0], ["Cu", "4i", 0, 0.1654, 0], ["Cu", "4j", 0, 0.1687, 0.5], ["In", "2c", 0.5, 0, 0.5]], "relaxed_in": "r²SCAN", "before_relaxation": {"source": "a calculated one from the Open Quantum Materials Database", "space_group": "Cmmm", "cell": {"a": 4.315, "b": 12.941, "c": 6.15}, "sites": [["Pd", "4k", 0, 0, 0.2396], ["Pd", "8n", 0, 0.3297, 0.2437], ["Cu", "2b", 0.5, 0, 0], ["Cu", "4i", 0, 0.1654, 0], ["Cu", "4j", 0, 0.1688, 0.5], ["In", "2c", 0.5, 0, 0.5]]}}, "values": {"formation_energy_eV_per_atom": -0.248, "energy_above_hull_meV_per_atom": 0, "cohesive_energy_eV_per_atom": 4.12, "band_gap_eV": 0.0, "states_at_fermi_level_per_eV_per_atom": 0.21, "unenhanced_sommerfeld_coefficient_mJ_per_K2_per_mol_of_atoms": 0.5, "density_g_per_cm3": 10.69, "volume_Å3_per_atom": 13.87, "magnetic_order": "none", "dimensions_of_bonding": 3, "is_polar": false, "nearest_neighbours_Å": {"Pd–Cu": 2.57, "Pd–In": 2.66}, "neighbours": {"Pd1": "6 Cu (2 at 2.57, 2 at 2.59 and 2 at 2.68 Å), 2 In at 2.66 Å and 5 Pd (1 at 2.91 and 4 at 3.06 Å)", "Pd2": "7 Cu at 2.57 to 2.64 Å, 1 In at 2.68 Å and 6 Pd at 2.95 to 3.11 Å", "Cu1": "8 Pd (4 at 2.59 and 4 at 2.64 Å), 4 Cu at 3.01 Å and 2 In at 3.04 Å", "Cu2": "8 Pd (4 at 2.57 and 4 at 2.60 Å) and 6 Cu (2 at 3.01 and 4 at 3.04 Å)", "Cu3": "8 Pd (2 at 2.58, 4 at 2.64 and 2 at 2.68 Å), 4 Cu (2 at 2.99 and 2 at 3.04 Å) and 2 In at 3.04 Å", "In": "8 Pd (4 at 2.66 and 4 at 2.68 Å) and 6 Cu at 3.04 Å"}, "lowest_mixture_of_other_formulas": [{"formula": "Pd3Cu4", "space_group": "R-3", "share_of_atoms": 0.467, "formation_energy_eV_per_atom": -0.121, "structure_is_from": "Alexandria"}, {"formula": "Pd3In", "space_group": "I4/mmm", "share_of_atoms": 0.333, "formation_energy_eV_per_atom": -0.503, "structure_is_from": "the Materials Project"}, {"formula": "PdCu3", "space_group": "P4/mmm", "share_of_atoms": 0.2, "formation_energy_eV_per_atom": -0.102, "structure_is_from": "the Materials Project"}], "energy_above_that_mixture_meV_per_atom": -4}, "notes_on_the_results": {"notes": ["The relaxed crystal is itself among the listed phases, one from OQMD.", "No lower state came from starting with parallel spins."]}, "run_times": {"relaxation_and_ground_state": ["The learned potential PET-MAD, first guess at the structure, which DFT may not use (12 atoms): 7 s on 4 vCPUs (Intel Xeon).", "r²SCAN single point, 5 runs (12 atoms): from 16 s (192 k-points, light settings) to 38 s (540 k-points) on 4 vCPUs (AMD EPYC), summing to 2.1 min.", "r²SCAN relaxation (12 atoms, 216 k-points, 6 steps): 13 s on 16 vCPUs (AMD EPYC).", "r²SCAN single point with band energies (12 atoms, 270 k-points, bands at 238 k-points): 27 s on 16 vCPUs (AMD EPYC).", "Together these used 20 vCPU-minutes."]}}